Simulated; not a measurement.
{"formula": "BaMgAsF", "space_group": "P4/nmm", "property": "point defect", "of": {"defect": "interstitial H"}, "method": {"name": "r²SCAN supercell at one k-point, searched from several starting structures in PBEsol, relaxed in VASP, given its energies by single points in our DFT code, corrected for its size, and set against HSE06's band edges", "program": "VASP 6.6.1 for the supercells' structures, with our DFT code for their energies, our DFT code for the band edges and the permittivity, and pydefect 0.10.1 for the correction", "known_error": "Hydrogen's levels were 0.07 eV from measured ones on average in eight semiconductors; formation energies were 0.5 eV off for Schottky and Frenkel pairs, nearly all in halides, and a like calculation of neutral oxygen vacancies was 0.8 eV off. All those tests but the oxygen vacancies' had VASP's energies for the supercells, and not our DFT code's. The cells weren't relaxed again in our DFT code, which would usually change the energies only slightly."}, "notes": ["Charges from +1 to −1 were calculated, in a supercell of 48 atoms whose images lie 9.8 Å apart. There, at one mean-value k-point, away from Γ, VASP relaxed eleven defect structures with PBEsol, and then, with r²SCAN, the best at each charge that the defect held. A relaxation stops, often at its first step in the second functional, once it is predicted to gain under 4 meV more in the first or 8 meV in the second, and that gain is counted. One that runs out of steps may have up to 50 meV left. The size correction (after Kumagai and Oba) uses a static permittivity of 13.1 to 13.7 by axis.", "H₂ is taken as no richer than at 1000 K and 1 bar, and all else is at 0 K. Steam and hydrogen's other gaseous compounds are counted only as solids at 0 K, so in a crystal that hydrogen reduces easily the true formation energy is higher.", "Only its likeliest places were calculated, so a lower one may have been missed. Only the nearest neighbours are listed, so longer bonds may be left out.", "The remaining notes are on the crystal's structure and ground state.", "The gap in r²SCAN is typically 20 to 30% too narrow, by our tests."], "structure": {"origin_choice": 2, "cell": {"a": 4.397, "c": 9.608}, "sites": [["Ba", "2c", 0.25, 0.25, 0.346], ["Mg", "2a", 0.75, 0.25, 0], ["As", "2c", 0.25, 0.25, 0.8401], ["F", "2b", 0.75, 0.25, 0.5]], "relaxed_in": "r²SCAN", "starting_structure": "a calculated one, made by putting other elements into a structure from the Materials Project or the Crystallography Open Database and relaxing it with the learned potential PET-OMat"}, "values": {"host_band_gap_eV": 2.2, "stable_charges": [1, -1], "transition_levels": [{"charges": "+1/-1", "above_valence_band_eV": 1.25, "below_conduction_band_eV": 0.95}], "formation_energy_with_fermi_level_at_valence_band_top_eV": {"+1": 0.45, "-1": 2.96}, "formation_energy_with_fermi_level_in_mid_gap_eV": 1.55, "growth_for_these_energies": {"favours_the_defect": "most", "chemical_potentials_from_elements_at_0_K_eV": {"H": -0.71}, "in_equilibrium_with": ["H₂ gas at 1000 K and 1 bar"]}}, "ground_state": {"method": "r²SCAN", "program": "our DFT code", "energy_above_hull_meV_per_atom": 0, "magnetic_order": "none"}, "notes_on_the_results": {"notes": ["Aligned by the mean electrostatic potential, HSE06's valence-band top lies 0.24 eV below r²SCAN's, and its conduction-band bottom 0.02 eV above r²SCAN's, whose gap is 1.93 eV with the supercell's settings. Unless it is said below, a deep level stays put while those edges move, so its depth changes by that edge's shift.", "The formation energies and levels are from single points in our DFT code with r²SCAN, at the same k-point, on the structures that VASP relaxed: the perfect cell's and the defect's at charges of +1, 0 and −1, and also as the trapped electron distorts it. The elements' energies are our DFT code's too, as the chemical potentials are. The structures, the spins, the orbitals that decide which states count and the relaxation that follows a capture are VASP's. So are r²SCAN's own gap and band edges above.", "The level (+1/−1) takes more than one electron at once (negative U), and there the charge 0 lies 0.26 eV higher with its electron self-trapped (and its self-interaction taken out).", "At a charge of +1, it has 1 As at 1.55 Å. At a charge of −1, it has 4 Mg at 2.22 to 2.27 Å and 1 Ba at 2.42 Å.", "The following capture's numbers are only for information, and aren't settled, since one of its two states is never stable. At a charge of 0 the defect can capture a hole from the valence-band top, which frees 1.51 eV. The atoms then move, by 2.6 amu^½ Å in mass-weighted distance, and give 0.96 eV to phonons, so the emission peaks at 0.56 eV. Of that relaxation, 0.20 eV is the correction for the cell's size, mostly for the ions' polarisation beyond it. The motion and its forces are only those within the cell. By the forces that set off that motion, the phonons' mean energy is 121 meV, and so the Huang–Rhys factor is 7.9. That makes the band 0.80 eV wide at half its height in the cold, and 0.81 eV at 300 K. The two states' parabolas cross 0.08 eV up, which is the classical barrier to capture without light. Any error in HSE06's gap passes into these energies. This capture is at the level (+1/0), 1.51 eV above the valence-band top and 0.69 eV below the conduction-band bottom. That isn't among the levels above, since the state at a charge of 0 misses being stable by 0.26 eV where it comes nearest. In that state the electron traps itself. 33% of its orbital is on one As, with 21% on one H nearby. The As's bond to H, of 1.55 Å, lengthens by 0.29 Å, its 4 bonds to Mg, of 2.71 Å, shorten by 0.04 Å, and its 4 bonds to Ba, of 3.71 Å, shorten by 0.06 Å.", "With the Fermi level at the valence-band top, the formation energy is 1.96 eV at a charge of 0. By these runs that charge is never stable."]}, "run_times": {"this_property": ["Our DFT code, r²SCAN single point (8 atoms, 64 k-points): 8 s on 4 vCPUs (AMD EPYC).", "Our DFT code, HSE06 single point (8 atoms, 64 k-points): 23 s on 16 vCPUs (AMD EPYC).", "Our DFT code, r²SCAN single point with band energies (8 atoms, 147 k-points, bands at 4 k-points): 8 s on 4 vCPUs (AMD EPYC).", "Our DFT code, r²SCAN DFPT Γ-point phonons, permittivity and Born charges with their ground state (8 atoms, 72 k-points, further k-points of its own for the field's response): 32 s on 16 vCPUs (AMD EPYC).", "pydefect, finite-size charge corrections, 16 runs: 2 to 5 s each on 4 vCPUs (AMD EPYC), summing to 50 s.", "Our DFT code, r²SCAN single point, 5 runs (1 k-point): from 31 s (48 atoms) to 75 s (49 atoms, spin-polarised) on 4 vCPUs (Intel Xeon), summing to 3.5 min.", "Our DFT code, r²SCAN single point with band energies (8 atoms, 147 k-points, bands at 16 k-points): 15 s on 4 vCPUs (Intel Xeon).", "Its runs, timed or not, include those on the perfect crystal, and any on an element, but not those behind its hull of competing phases."]}}